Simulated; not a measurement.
{"material": "amorphous Ga₂O₃ on InP", "family": "amorphous insulators on silicon, germanium and other cubic channels", "design": {"channel": "InP", "host": "Ga", "guest": null, "share": 0.4, "nitrogen": 0}, "what": "one periodic stack of amorphous Ga₂O₃ and InP(001), with two interfaces", "formula": "Ga68In48O114P40", "method": "A stack is periodic, with two abrupt interfaces on InP(001), and has no native oxide, interlayer, hydrogen or fixed charge. Both of the channel's faces end in In. The insulator has just enough extra anions to take the electrons of the faces' cut bonds. The insulator was melted and quenched between the faces by the learned potential PET-MAD, with every mass set to 25 u, under restraints that keep the channel whole, its back bonds free of anions, the anions apart and the film unpolarised. Then r²SCAN relaxed it for up to about eight steps at one k-point, with the channel's inner planes held, and lined up the two sides by the potentials at their atoms. The insulator's edges are medians over 6 cells of the glass alone, which PET-MAD quenched and r²SCAN relaxed. They are from PBE0 with 1/ε∞ of exact exchange, in one snapshot of PET-MAD's zero-point and 300 K vibrations. The channel's edges are HSE06's at r²SCAN's lattice, with the valence edge raised as spin–orbit coupling raises r²SCAN's. The code is our DFT code, but for the channel's lattice and spin–orbit shift and the glass's ε∞, which are VASP's.", "check_against_measurements": {"summary": "This method failed its check, against internal photoemission from one group on 12 channels and photoemission from seven groups on silicon. Between channels, a change in the insulator's conduction edge over the channel's valence edge was 0.68 eV off (root mean square), where 0.5 was allowed and predicting no change gives 0.70. A change of insulator was 0.69 eV off for electrons, against 0.64, and 0.87 for holes, against 0.92. Without silica, both were about twice as far off as predicting no change. Against internal photoemission, the conduction edges of insulators other than silica lay 0.5 eV too low on silicon, on average, and 0.5 eV too high on germanium. Barriers for holes were 0.7 eV too high on average, and Al₂O₃'s and HfO₂'s on silicon 0.9 to 2.3 eV too high. Nine of the alloy channels weren't compared, SiGe among them. The channel's gap, which the barrier for electrons subtracts, is unchecked, as are the density, the permittivity and the bonds.", "properties": {}}, "caveats": ["The potential feels no long-range field, and it sets where the ions near the interface end up, and so the interface's dipole. Melting eight pairs again in r²SCAN moved their mean barriers by up to 0.7 eV, and the standard errors leave that out.", "A stack has a gap if r²SCAN gives it over 0.3 eV at its one k-point. The others are averaged in, and the mean is unsound if they are the majority.", "By our own rule, a cell is partly crystallised if its cations' strongest Bragg peak is over half a perfect crystal's. Glassy ones have 0.15 to 0.4 of it, and some lie between.", "The hybrid's gaps of these glasses can miss those of real films by about 2 eV either way. Silica's is 9.9 eV against a measured 8.9 (Afanas'ev and Stesmans, 2000)."], "this_stack": {"electron_barrier_ev": 0.035, "hole_barrier_ev": 3.322, "r2scan_gap_at_one_k_point_ev": 1.055}, "mean_of_all_stacks": {"electron_barrier_ev": 0.389, "hole_barrier_ev": 2.968, "percent_with_a_gap": 100.0}, "partly_crystallised": false, "strongest_bragg_peak_of_the_cations": 0.2, "mean_atom_of_the_channel_faces": {"bonds_to_insulator_anions": 2.562, "bonds_to_insulator_cations": 0.312, "bonds_along_the_face": 0.0, "share_with_under_four_bonds": 0.0}, "largest_force_left_ev_angstrom": 0.121, "quench_ps": 14.7, "structure_from_learned_potential": {"lattice_angstrom": [[11.81, 0.0, 0.0], [0.0, 11.81, 0.0], [0.0, 0.0, 32.856]], "sites_fractional": [["In", 0.0152, 0.0195, 0.4394], ["In", 0.236, 0.2395, 0.4581], ["In", 0.0249, 0.5285, 0.4548], ["In", 0.2565, 0.7345, 0.4567], ["In", 0.4796, 0.9721, 0.4458], ["In", 0.6951, 0.2107, 0.4558], ["In", 0.4755, 0.4779, 0.4427], ["In", 0.8005, 0.7855, 0.4527], ["P", 0.1162, 0.3704, 0.4091], ["P", 0.3648, 0.123, 0.4048], ["P", 0.1339, 0.8675, 0.4037], ["P", 0.3656, 0.6223, 0.401], ["P", 0.6203, 0.3611, 0.4049], ["P", 0.8606, 0.1346, 0.4072], ["P", 0.6334, 0.8685, 0.4049], ["P", 0.8812, 0.6282, 0.4071], ["In", 0.9946, 0.253, 0.361], ["In", 0.2494, 0.9986, 0.3587], ["In", 0.0027, 0.751, 0.3591], ["In", 0.2409, 0.4914, 0.3603], ["In", 0.4921, 0.2425, 0.3593], ["In", 0.748, 0.0003, 0.3598], ["In", 0.5004, 0.748, 0.3603], ["In", 0.7486, 0.4976, 0.3622], ["P", 0.125, 0.125, 0.3145], ["P", 0.375, 0.375, 0.3145], ["P", 0.125, 0.625, 0.3145], ["P", 0.375, 0.875, 0.3145], ["P", 0.625, 0.125, 0.3145], ["P", 0.875, 0.375, 0.3145], ["P", 0.625, 0.625, 0.3145], ["P", 0.875, 0.875, 0.3145], ["In", 0.0, 0.0, 0.2696], ["In", 0.25, 0.25, 0.2696], ["In", 0.0, 0.5, 0.2696], ["In", 0.25, 0.75, 0.2696], ["In", 0.5, 0.0, 0.2696], ["In", 0.75, 0.25, 0.2696], ["In", 0.5, 0.5, 0.2696], ["In", 0.75, 0.75, 0.2696], ["P", 0.125, 0.375, 0.2247], ["P", 0.375, 0.125, 0.2247], ["P", 0.125, 0.875, 0.2247], ["P", 0.375, 0.625, 0.2247], ["P", 0.625, 0.375, 0.2247], ["P", 0.875, 0.125, 0.2247], ["P", 0.625, 0.875, 0.2247], ["P", 0.875, 0.625, 0.2247], ["In", 0.0, 0.25, 0.1797], ["In", 0.25, 0.0, 0.1797], ["In", 0.0, 0.75, 0.1797], ["In", 0.25, 0.5, 0.1797], ["In", 0.5, 0.25, 0.1797], ["In", 0.75, 0.0, 0.1797], ["In", 0.5, 0.75, 0.1797], ["In", 0.75, 0.5, 0.1797], ["P", 0.125, 0.125, 0.1348], ["P", 0.375, 0.375, 0.1348], ["P", 0.125, 0.625, 0.1348], ["P", 0.375, 0.875, 0.1348], ["P", 0.625, 0.125, 0.1348], ["P", 0.875, 0.375, 0.1348], ["P", 0.625, 0.625, 0.1348], ["P", 0.875, 0.875, 0.1348], ["In", 0.0031, 0.9968, 0.0866], ["In", 0.2564, 0.2431, 0.0895], ["In", 0.0105, 0.4931, 0.0902], ["In", 0.2541, 0.7496, 0.0881], ["In", 0.5019, 0.9956, 0.0874], ["In", 0.7571, 0.2428, 0.0892], ["In", 0.5061, 0.4933, 0.0903], ["In", 0.7548, 0.7492, 0.0893], ["P", 0.138, 0.3718, 0.0441], ["P", 0.3824, 0.1262, 0.0422], ["P", 0.1446, 0.8859, 0.042], ["P", 0.3813, 0.6147, 0.0443], ["P", 0.6339, 0.3694, 0.0457], ["P", 0.8752, 0.1207, 0.0393], ["P", 0.6235, 0.861, 0.0427], ["P", 0.9003, 0.6337, 0.0491], ["In", 0.0018, 0.2625, 0.9985], ["In", 0.2384, 0.0355, 0.9898], ["In", 0.0342, 0.7434, 0.9988], ["In", 0.3001, 0.4586, 0.9998], ["In", 0.5298, 0.2325, 0.9957], ["In", 0.749, 0.9832, 0.9969], ["In", 0.5146, 0.7143, 0.9953], ["In", 0.7653, 0.5104, 0.0114], ["Ga", 0.3677, 0.9054, 0.592], ["O", 0.0932, 0.0888, 0.8764], ["Ga", 0.2784, 0.7876, 0.8318], ["Ga", 0.4644, 0.6593, 0.7758], ["Ga", 0.231, 0.9868, 0.5071], ["O", 0.402, 0.5497, 0.7456], ["O", 0.324, 0.7532, 0.5857], ["O", 0.6416, 0.6189, 0.6283], ["Ga", 0.313, 0.5584, 0.6636], ["Ga", 0.4823, 0.6872, 0.6051], ["Ga", 0.1929, 0.9083, 0.6842], ["O", 0.7681, 0.2207, 0.6174], ["Ga", 0.5273, 0.715, 0.4987], ["Ga", 0.1956, 0.6755, 0.741], ["O", 0.7893, 0.7314, 0.8052], ["O", 0.0016, 0.3796, 0.5937], ["O", 0.8259, 0.8, 0.6487], ["O", 0.7061, 0.2391, 0.7113], ["O", 0.0038, 0.6192, 0.9427], ["O", 0.8776, 0.4297, 0.7309], ["O", 0.3485, 0.3792, 0.4702], ["O", 0.9106, 0.9174, 0.476], ["O", 0.676, 0.637, 0.9777], ["Ga", 0.4075, 0.3555, 0.5738], ["O", 0.9438, 0.8805, 0.8001], ["O", 0.1627, 0.8463, 0.4995], ["O", 0.3669, 0.089, 0.9447], ["Ga", 0.8565, 0.3575, 0.5242], ["Ga", 0.8946, 0.3967, 0.787], ["O", 0.5178, 0.3899, 0.6801], ["O", 0.7893, 0.4985, 0.809], ["O", 0.235, 0.4643, 0.9426], ["O", 0.1327, 0.1601, 0.9699], ["Ga", 0.7234, 0.4473, 0.8559], ["Ga", 0.2928, 0.1512, 0.5928], ["O", 0.9758, 0.6425, 0.8492], ["O", 0.8563, 0.4451, 0.8891], ["Ga", 0.1528, 0.5879, 0.9307], ["O", 0.1852, 0.5872, 0.6338], ["Ga", 0.0527, 0.5083, 0.6218], ["O", 0.9314, 0.4877, 0.509], ["Ga", 0.2856, 0.8072, 0.94], ["Ga", 0.7398, 0.3904, 0.7087], ["O", 0.0347, 0.4407, 0.7975], ["O", 0.1862, 0.9259, 0.9371], ["O", 0.9571, 0.9054, 0.7149], ["Ga", 0.2603, 0.4208, 0.8767], ["O", 0.4824, 0.6151, 0.9382], ["Ga", 0.858, 0.8206, 0.9311], ["O", 0.6135, 0.1416, 0.5606], ["O", 0.1995, 0.7, 0.9671], ["O", 0.3448, 0.9265, 0.6936], ["Ga", 0.1304, 0.1442, 0.7377], ["Ga", 0.7872, 0.9095, 0.7917], ["O", 0.234, 0.2742, 0.8964], ["O", 0.6777, 0.7852, 0.4983], ["O", 0.3052, 0.1469, 0.7785], ["O", 0.5792, 0.7204, 0.8798], ["O", 0.7993, 0.6887, 0.906], ["O", 0.7049, 0.2834, 0.9394], ["O", 0.8165, 0.2621, 0.7855], ["Ga", 0.4319, 0.6488, 0.8813], ["O", 0.1828, 0.6754, 0.7972], ["O", 0.7152, 0.302, 0.5089], ["Ga", 0.8244, 0.1555, 0.7411], ["Ga", 0.1045, 0.1947, 0.9154], ["O", 0.059, 0.6286, 0.5771], ["O", 0.5779, 0.096, 0.4786], ["O", 0.7323, 0.9123, 0.5818], ["Ga", 0.6738, 0.2837, 0.5675], ["O", 0.1492, 0.8588, 0.6314], ["O", 0.7255, 0.8632, 0.7403], ["O", 0.6317, 0.4907, 0.899], ["O", 0.4445, 0.3146, 0.7614], ["O", 0.5567, 0.3713, 0.5919], ["O", 0.371, 0.0346, 0.4936], ["O", 0.4385, 0.5568, 0.6314], ["O", 0.7165, 0.1206, 0.8691], ["O", 0.8071, 0.0574, 0.6901], ["O", 0.284, 0.423, 0.688], ["Ga", 0.9196, 0.5858, 0.8979], ["Ga", 0.6339, 0.2365, 0.8942], ["O", 0.1812, 0.5793, 0.483], ["O", 0.3486, 0.083, 0.8562], ["O", 0.6054, 0.6385, 0.7962], ["Ga", 0.2943, 0.3063, 0.7838], ["O", 0.5444, 0.1232, 0.8045], ["O", 0.5364, 0.9756, 0.888], ["O", 0.8179, 0.6869, 0.5722], ["O", 0.5462, 0.5706, 0.487], ["Ga", 0.0695, 0.2675, 0.5548], ["O", 0.4015, 0.491, 0.8799], ["O", 0.1763, 0.2929, 0.7427], ["Ga", 0.0973, 0.5586, 0.8237], ["Ga", 0.8749, 0.8991, 0.6068], ["O", 0.5869, 0.8915, 0.8068], ["O", 0.9926, 0.891, 0.5659], ["O", 0.1519, 0.5361, 0.8761], ["O", 0.9034, 0.8518, 0.9817], ["Ga", 0.4869, 0.0994, 0.5264], ["O", 0.6524, 0.4919, 0.7368], ["Ga", 0.7917, 0.6518, 0.6281], ["O", 0.4001, 0.6901, 0.8246], ["O", 0.5956, 0.077, 0.9705], ["O", 0.6594, 0.312, 0.8444], ["Ga", 0.139, 0.4119, 0.7103], ["Ga", 0.0498, 0.9056, 0.7621], ["Ga", 0.6119, 0.0137, 0.5927], ["O", 0.4476, 0.381, 0.9733], ["O", 0.3575, 0.9171, 0.8064], ["O", 0.1315, 0.0513, 0.6896], ["O", 0.5245, 0.0301, 0.7267], ["O", 0.3055, 0.7438, 0.8892], ["Ga", 0.4879, 0.4393, 0.923], ["O", 0.0979, 0.564, 0.7236], ["Ga", 0.5751, 0.9021, 0.7508], ["O", 0.5521, 0.7224, 0.5573], ["O", 0.4179, 0.8063, 0.4756], ["O", 0.7482, 0.4271, 0.6542], ["Ga", 0.3579, 0.18, 0.8991], ["Ga", 0.9649, 0.0433, 0.6841], ["O", 0.0307, 0.4182, 0.6711], ["O", 0.8809, 0.4043, 0.9833], ["Ga", 0.6941, 0.9771, 0.8867], ["Ga", 0.9099, 0.7824, 0.843], ["Ga", 0.4754, 0.9984, 0.8341], ["Ga", 0.0981, 0.9888, 0.5953], ["Ga", 0.242, 0.0293, 0.817], ["Ga", 0.2578, 0.456, 0.5083], ["Ga", 0.1775, 0.7175, 0.6018], ["O", 0.1343, 0.1532, 0.5881], ["O", 0.332, 0.2895, 0.6194], ["O", 0.4982, 0.7722, 0.7354], ["O", 0.7821, 0.4054, 0.5718], ["Ga", 0.7098, 0.1509, 0.6634], ["O", 0.4249, 0.8538, 0.9619], ["O", 0.588, 0.0628, 0.6456], ["Ga", 0.443, 0.0441, 0.6743], ["Ga", 0.0985, 0.9414, 0.8902], ["O", 0.9747, 0.1628, 0.7237], ["Ga", 0.9373, 0.6166, 0.542], ["O", 0.3381, 0.4779, 0.5542], ["O", 0.965, 0.0129, 0.6282], ["O", 0.1673, 0.326, 0.5159], ["O", 0.923, 0.5851, 0.6458], ["O", 0.8421, 0.657, 0.7239], ["O", 0.9478, 0.7079, 0.4977], ["Ga", 0.9467, 0.5457, 0.7014], ["Ga", 0.5901, 0.4702, 0.6362], ["O", 0.4776, 0.816, 0.6381], ["Ga", 0.8355, 0.8095, 0.7058], ["O", 0.7657, 0.8828, 0.8507], ["Ga", 0.6478, 0.7584, 0.832], ["Ga", 0.4879, 0.9903, 0.9433], ["Ga", 0.456, 0.1521, 0.7563], ["O", 0.1202, 0.0371, 0.7782], ["Ga", 0.4166, 0.7895, 0.6888], ["Ga", 0.8545, 0.3552, 0.6183], ["O", 0.2975, 0.6882, 0.695], ["Ga", 0.3834, 0.3085, 0.6713], ["O", 0.9731, 0.261, 0.9325], ["O", 0.3859, 0.2073, 0.5502], ["O", 0.9404, 0.2313, 0.5292], ["O", 0.4851, 0.2718, 0.9029], ["Ga", 0.504, 0.4397, 0.7357], ["Ga", 0.7428, 0.6059, 0.7696], ["Ga", 0.6488, 0.6354, 0.9222], ["O", 0.7387, 0.9226, 0.9355], ["O", 0.9675, 0.8515, 0.8915], ["O", 0.1566, 0.8257, 0.7322], ["O", 0.1401, 0.0904, 0.4791], ["O", 0.7663, 0.0607, 0.7816], ["Ga", 0.6982, 0.1769, 0.8146], ["O", 0.165, 0.894, 0.8415], ["O", 0.4919, 0.9602, 0.5621], ["Ga", 0.6984, 0.777, 0.5531], ["O", 0.3569, 0.0382, 0.625], ["Ga", 0.0084, 0.845, 0.5114], ["Ga", 0.8444, 0.3453, 0.9336], ["O", 0.3944, 0.1769, 0.6984], ["O", 0.2374, 0.9786, 0.5642], ["O", 0.255, 0.4055, 0.8206]]}, "structure_after_r2scan": {"lattice_angstrom": [[11.81, 0.0, 0.0], [0.0, 11.81, 0.0], [0.0, 0.0, 32.856]], "sites_fractional": [["In", 0.0093, 0.0242, 0.4389], ["In", 0.2319, 0.2416, 0.4591], ["In", 0.018, 0.5254, 0.4546], ["In", 0.2478, 0.7387, 0.4572], ["In", 0.4728, 0.9756, 0.4464], ["In", 0.6879, 0.2123, 0.4564], ["In", 0.4691, 0.4798, 0.4444], ["In", 0.7941, 0.789, 0.4528], ["P", 0.1135, 0.3702, 0.4095], ["P", 0.3613, 0.1258, 0.4053], ["P", 0.1296, 0.8709, 0.4048], ["P", 0.3609, 0.6248, 0.4023], ["P", 0.6159, 0.365, 0.4063], ["P", 0.8554, 0.1395, 0.4074], ["P", 0.6289, 0.8718, 0.4059], ["P", 0.8777, 0.63, 0.4077], ["In", 0.9943, 0.2523, 0.3606], ["In", 0.2488, 0.9982, 0.3587], ["In", 0.0013, 0.7501, 0.3594], ["In", 0.2405, 0.4913, 0.3604], ["In", 0.4923, 0.2432, 0.3596], ["In", 0.7471, 0.9998, 0.3599], ["In", 0.4991, 0.7469, 0.3606], ["In", 0.748, 0.4973, 0.3623], ["P", 0.125, 0.125, 0.3145], ["P", 0.375, 0.375, 0.3145], ["P", 0.125, 0.625, 0.3145], ["P", 0.375, 0.875, 0.3145], ["P", 0.625, 0.125, 0.3145], ["P", 0.875, 0.375, 0.3145], ["P", 0.625, 0.625, 0.3145], ["P", 0.875, 0.875, 0.3145], ["In", 0.0, 0.0, 0.2696], ["In", 0.25, 0.25, 0.2696], ["In", 0.0, 0.5, 0.2696], ["In", 0.25, 0.75, 0.2696], ["In", 0.5, 0.0, 0.2696], ["In", 0.75, 0.25, 0.2696], ["In", 0.5, 0.5, 0.2696], ["In", 0.75, 0.75, 0.2696], ["P", 0.125, 0.375, 0.2247], ["P", 0.375, 0.125, 0.2247], ["P", 0.125, 0.875, 0.2247], ["P", 0.375, 0.625, 0.2247], ["P", 0.625, 0.375, 0.2247], ["P", 0.875, 0.125, 0.2247], ["P", 0.625, 0.875, 0.2247], ["P", 0.875, 0.625, 0.2247], ["In", 0.0, 0.25, 0.1797], ["In", 0.25, 0.0, 0.1797], ["In", 0.0, 0.75, 0.1797], ["In", 0.25, 0.5, 0.1797], ["In", 0.5, 0.25, 0.1797], ["In", 0.75, 0.0, 0.1797], ["In", 0.5, 0.75, 0.1797], ["In", 0.75, 0.5, 0.1797], ["P", 0.125, 0.125, 0.1348], ["P", 0.375, 0.375, 0.1348], ["P", 0.125, 0.625, 0.1348], ["P", 0.375, 0.875, 0.1348], ["P", 0.625, 0.125, 0.1348], ["P", 0.875, 0.375, 0.1348], ["P", 0.625, 0.625, 0.1348], ["P", 0.875, 0.875, 0.1348], ["In", 0.001, 0.9987, 0.0873], ["In", 0.2547, 0.2449, 0.0897], ["In", 0.0085, 0.4944, 0.0904], ["In", 0.2512, 0.7519, 0.0885], ["In", 0.4994, 0.9984, 0.0875], ["In", 0.7552, 0.2448, 0.0893], ["In", 0.5032, 0.4958, 0.0903], ["In", 0.7523, 0.7512, 0.0894], ["P", 0.1336, 0.3718, 0.0438], ["P", 0.381, 0.1303, 0.0416], ["P", 0.1423, 0.8898, 0.0422], ["P", 0.3769, 0.6174, 0.0446], ["P", 0.6324, 0.3731, 0.0457], ["P", 0.872, 0.1212, 0.0395], ["P", 0.6199, 0.8636, 0.0426], ["P", 0.8982, 0.6365, 0.0489], ["In", 0.9949, 0.263, 0.9987], ["In", 0.2327, 0.04, 0.9908], ["In", 0.0282, 0.7497, 0.9999], ["In", 0.2932, 0.4619, 0.0006], ["In", 0.5294, 0.2391, 0.9957], ["In", 0.7462, 0.9842, 0.9974], ["In", 0.5091, 0.719, 0.9963], ["In", 0.7626, 0.5143, 0.0113], ["Ga", 0.3544, 0.9131, 0.5929], ["O", 0.0895, 0.0918, 0.876], ["Ga", 0.2707, 0.7941, 0.8325], ["Ga", 0.4554, 0.6668, 0.7762], ["Ga", 0.2207, 0.9913, 0.5075], ["O", 0.3918, 0.556, 0.747], ["O", 0.311, 0.7606, 0.5868], ["O", 0.6302, 0.6268, 0.6301], ["Ga", 0.3007, 0.566, 0.6637], ["Ga", 0.4696, 0.6955, 0.6053], ["Ga", 0.1821, 0.9158, 0.6846], ["O", 0.7569, 0.227, 0.6182], ["Ga", 0.5176, 0.7189, 0.4991], ["Ga", 0.1853, 0.684, 0.7417], ["O", 0.7813, 0.7366, 0.8062], ["O", 0.9889, 0.3863, 0.5959], ["O", 0.8148, 0.8081, 0.6497], ["O", 0.6971, 0.2469, 0.7117], ["O", 0.9947, 0.6241, 0.9427], ["O", 0.8654, 0.4389, 0.7319], ["O", 0.3414, 0.3824, 0.4728], ["O", 0.9023, 0.9252, 0.4755], ["O", 0.6705, 0.6414, 0.978], ["Ga", 0.3951, 0.3615, 0.5741], ["O", 0.9343, 0.8875, 0.8007], ["O", 0.1524, 0.8507, 0.5012], ["O", 0.3586, 0.093, 0.9449], ["Ga", 0.8432, 0.3652, 0.5242], ["Ga", 0.8846, 0.4035, 0.7876], ["O", 0.5063, 0.3982, 0.6805], ["O", 0.7794, 0.5045, 0.8098], ["O", 0.2272, 0.4674, 0.9431], ["O", 0.1277, 0.165, 0.9699], ["Ga", 0.7149, 0.4529, 0.857], ["Ga", 0.2807, 0.1575, 0.593], ["O", 0.9684, 0.6476, 0.8488], ["O", 0.8483, 0.4486, 0.8898], ["Ga", 0.1438, 0.5909, 0.9319], ["O", 0.1721, 0.5963, 0.635], ["Ga", 0.0401, 0.5165, 0.6229], ["O", 0.9208, 0.4938, 0.5097], ["Ga", 0.2776, 0.8112, 0.941], ["Ga", 0.7289, 0.3985, 0.7089], ["O", 0.0253, 0.4471, 0.7974], ["O", 0.1752, 0.9276, 0.938], ["O", 0.9461, 0.9127, 0.7162], ["Ga", 0.2513, 0.4264, 0.8784], ["O", 0.4746, 0.6217, 0.9387], ["Ga", 0.8513, 0.8232, 0.9314], ["O", 0.6006, 0.1486, 0.5618], ["O", 0.1931, 0.7025, 0.9678], ["O", 0.3335, 0.9339, 0.6947], ["Ga", 0.119, 0.1522, 0.7384], ["Ga", 0.7784, 0.9173, 0.7926], ["O", 0.2239, 0.2787, 0.8965], ["O", 0.6691, 0.7859, 0.4987], ["O", 0.296, 0.1551, 0.7803], ["O", 0.5717, 0.7254, 0.8801], ["O", 0.7922, 0.6927, 0.9054], ["O", 0.694, 0.2908, 0.9404], ["O", 0.8077, 0.2684, 0.7863], ["Ga", 0.4238, 0.6552, 0.8819], ["O", 0.1752, 0.6813, 0.7979], ["O", 0.7027, 0.3073, 0.5096], ["Ga", 0.8134, 0.1624, 0.7419], ["Ga", 0.0955, 0.1973, 0.9156], ["O", 0.045, 0.6363, 0.5782], ["O", 0.5692, 0.1, 0.4799], ["O", 0.7201, 0.9185, 0.5829], ["Ga", 0.6612, 0.2908, 0.5674], ["O", 0.139, 0.8667, 0.632], ["O", 0.7149, 0.8701, 0.7415], ["O", 0.623, 0.4965, 0.8996], ["O", 0.4341, 0.3222, 0.7623], ["O", 0.5444, 0.3781, 0.5925], ["O", 0.3613, 0.0379, 0.4946], ["O", 0.4267, 0.5652, 0.632], ["O", 0.7063, 0.1269, 0.8701], ["O", 0.7962, 0.0641, 0.6912], ["O", 0.2733, 0.4311, 0.6888], ["Ga", 0.9127, 0.5897, 0.8975], ["Ga", 0.6237, 0.243, 0.895], ["O", 0.1706, 0.5834, 0.4834], ["O", 0.3396, 0.0881, 0.8571], ["O", 0.5967, 0.6479, 0.7961], ["Ga", 0.2842, 0.3139, 0.785], ["O", 0.5349, 0.1299, 0.8052], ["O", 0.5278, 0.9804, 0.8885], ["O", 0.8064, 0.6934, 0.5734], ["O", 0.5269, 0.5714, 0.4917], ["Ga", 0.0568, 0.2761, 0.5558], ["O", 0.3924, 0.4975, 0.8806], ["O", 0.1662, 0.3003, 0.7437], ["Ga", 0.091, 0.5629, 0.8241], ["Ga", 0.8635, 0.9061, 0.6071], ["O", 0.5752, 0.8978, 0.8074], ["O", 0.9806, 0.9001, 0.5663], ["O", 0.142, 0.5409, 0.877], ["O", 0.8958, 0.8561, 0.9821], ["Ga", 0.4757, 0.105, 0.5267], ["O", 0.6418, 0.498, 0.738], ["Ga", 0.7802, 0.6601, 0.6289], ["O", 0.3927, 0.6974, 0.8252], ["O", 0.5895, 0.0798, 0.9708], ["O", 0.6499, 0.3183, 0.8453], ["Ga", 0.1291, 0.4207, 0.7119], ["Ga", 0.0403, 0.9137, 0.7631], ["Ga", 0.5998, 0.0205, 0.5935], ["O", 0.4426, 0.3879, 0.9742], ["O", 0.347, 0.9244, 0.807], ["O", 0.1207, 0.0582, 0.6907], ["O", 0.5131, 0.0375, 0.7276], ["O", 0.2985, 0.7513, 0.8897], ["Ga", 0.4791, 0.4472, 0.9239], ["O", 0.0867, 0.5728, 0.7252], ["Ga", 0.5643, 0.9093, 0.7516], ["O", 0.5409, 0.7307, 0.5581], ["O", 0.4098, 0.811, 0.4758], ["O", 0.736, 0.4351, 0.6545], ["Ga", 0.3484, 0.1853, 0.9], ["Ga", 0.954, 0.05, 0.6849], ["O", 0.0213, 0.4275, 0.6728], ["O", 0.8783, 0.4066, 0.9832], ["Ga", 0.6855, 0.9829, 0.8876], ["Ga", 0.9015, 0.7873, 0.8431], ["Ga", 0.4657, 0.0047, 0.8348], ["Ga", 0.0856, 0.9969, 0.5956], ["Ga", 0.2311, 0.0363, 0.8187], ["Ga", 0.2471, 0.4616, 0.5089], ["Ga", 0.1642, 0.7248, 0.6021], ["O", 0.1217, 0.1611, 0.5891], ["O", 0.3211, 0.2953, 0.6201], ["O", 0.487, 0.78, 0.7359], ["O", 0.769, 0.4129, 0.5722], ["Ga", 0.699, 0.157, 0.664], ["O", 0.4162, 0.8593, 0.963], ["O", 0.5763, 0.0698, 0.6466], ["Ga", 0.4308, 0.0522, 0.6752], ["Ga", 0.0903, 0.9447, 0.8907], ["O", 0.9636, 0.1697, 0.7244], ["Ga", 0.9252, 0.6234, 0.5422], ["O", 0.3217, 0.4834, 0.5563], ["O", 0.9534, 0.019, 0.6293], ["O", 0.1534, 0.3342, 0.5169], ["O", 0.9106, 0.5927, 0.6471], ["O", 0.8319, 0.6652, 0.7251], ["O", 0.9322, 0.718, 0.4994], ["Ga", 0.9362, 0.5538, 0.7024], ["Ga", 0.5778, 0.4781, 0.6362], ["O", 0.4647, 0.8234, 0.6388], ["Ga", 0.8242, 0.8173, 0.7066], ["O", 0.7556, 0.8905, 0.8507], ["Ga", 0.6392, 0.7662, 0.8326], ["Ga", 0.48, 0.9951, 0.9441], ["Ga", 0.4457, 0.16, 0.7574], ["O", 0.1105, 0.0453, 0.779], ["Ga", 0.4051, 0.797, 0.6895], ["Ga", 0.8408, 0.3623, 0.6184], ["O", 0.287, 0.695, 0.696], ["Ga", 0.372, 0.3162, 0.6718], ["O", 0.9588, 0.2533, 0.932], ["O", 0.374, 0.2135, 0.5506], ["O", 0.9261, 0.239, 0.5317], ["O", 0.4751, 0.2778, 0.9037], ["Ga", 0.4934, 0.4467, 0.7362], ["Ga", 0.7336, 0.6126, 0.7706], ["Ga", 0.6414, 0.641, 0.9227], ["O", 0.7325, 0.9254, 0.9354], ["O", 0.9583, 0.8571, 0.8914], ["O", 0.1459, 0.8337, 0.7328], ["O", 0.1307, 0.0959, 0.4802], ["O", 0.7553, 0.0677, 0.7824], ["Ga", 0.6888, 0.1839, 0.8157], ["O", 0.1556, 0.8983, 0.8417], ["O", 0.4788, 0.9679, 0.5637], ["Ga", 0.6876, 0.7833, 0.5534], ["O", 0.3434, 0.0457, 0.6263], ["Ga", 0.9976, 0.853, 0.5116], ["Ga", 0.8368, 0.3469, 0.9343], ["O", 0.3829, 0.1851, 0.6994], ["O", 0.2258, 0.9868, 0.5651], ["O", 0.2442, 0.413, 0.8219]]}, "definitions": "The barrier for holes is the channel's valence edge less the insulator's, and that for electrons is the insulator's conduction edge less the channel's. By our own rule, the glass's valence edge passes over one filled level for every 20 anions, which in oxides usually puts it 0.2 to 0.7 eV under the highest, and with nitrogen can put it further. Its conduction edge passes over up to as many empty levels that are spread over fewer than ten atoms.", "run_times": ["r²SCAN and HSE06 on the channel's crystal in our DFT code (8 atoms): 28 s on 16 vCPUs (AMD EPYC).", "melt, quench and vibrations of the glass with PET-MAD, 6 runs (125 atoms): 2,142 to 2,286 s each on 4 vCPUs (AMD EPYC).", "r²SCAN relaxation of the glass in our DFT code, 6 runs (125 atoms): 135 to 645 s each on 16 vCPUs (AMD EPYC, Intel Xeon).", "levels of the glass in our DFT code, once with HSE06 and twice with dielectric-dependent PBE0, 6 runs (125 atoms): 434 to 827 s each on 16 vCPUs (AMD EPYC).", "melt and quench of the insulator on the channel with PET-MAD, 10 runs (270 atoms): 1,239 to 1,712 s each on 16 vCPUs (AMD EPYC).", "r²SCAN relaxation of the stack in our DFT code, 10 runs (270 atoms): 209 to 577 s each on 16 vCPUs (AMD EPYC, Intel Xeon)."]}